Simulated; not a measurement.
{"formula": "Ho", "space_group": "P6_3/mmc", "property": "the elastic constants, and the bulk, shear and Young's moduli", "method": {"name": "small strains, starting from the crystal as relaxed in LDA", "program": "our DFT code", "run_in": "LDA", "as_run": ["Our DFT code strained the relaxed crystal, in LDA."], "in_general": "The cell is strained slightly along each independent direction, its atoms are relaxed, and the elastic constants are read from the stresses, in the ground state's own method and magnetic order. The moduli are Hill's means for a dense polycrystal at 0 K. They say how a perfect crystal gives at first, and nothing of when it yields or breaks. Our DFT code, VASP or ABINIT gives the forces and stresses, and our own scripts fit the constants to them. Outside our DFT code they also relax the atoms, and they correct VASP's stress for its cutoff.", "caveats": ["Our PAW files hold the 4f electrons of Ho in the core, as those of a trivalent ion, so its 4f moments and levels are left out unless a method treats that shell by name."]}, "notes": ["Our DFT code strained the relaxed crystal, in LDA."], "values": {"bulk_modulus_in_GPa": 48, "shear_modulus_in_GPa": 28, "Young's_modulus_in_GPa": 70}, "structure": {"cell": {"a": 3.454, "c": 5.408}, "sites": [["Ho", "2c", "1/3", "2/3", 0.25]], "relaxed_in": "LDA", "starting_structure": "a measured one from the Crystallography Open Database"}, "notes_on_the_results": {"notes": ["Elastic constants in GPa (atoms relaxed under strains of about 2%, x along a and y in the plane of a and b): C₁₁ = 83.6, C₁₂ = 25.0, C₁₃ = 28.7, C₃₃ = 97.9, C₄₄ = 25.5.", "A polycrystal, by Hill's mean: bulk modulus 47.6 GPa, shear modulus 28.1 GPa, Young's modulus 70.4 GPa, Poisson's ratio 0.25."]}, "run_times": {"this_calculation": ["Our DFT code, LDA relaxation in a fixed cell for the elastic constants, 2 runs (2 atoms, 8,640 k-points, 1 step): 7 s each on 4 vCPUs (Intel Xeon).", "Our DFT code, LDA relaxation in a fixed cell for the elastic constants, 2 runs (2 atoms, 8,640 k-points, 3 steps): 12 s each on 16 vCPUs (AMD EPYC).", "Together these used 7.3 vCPU-minutes."]}}